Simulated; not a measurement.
{"formula": "CoBr2", "space_group": "P-3m1", "property": "an error bar on a formation energy", "method": {"name": "BEEF-vdW's ensemble, starting from the crystal as relaxed in r²SCAN+U+rVV10 (U = 2.3 eV on Co)", "program": "VASP 6.6.1", "settings": {"compare": "elements"}, "run_in": "BEEF-vdW", "as_run": ["Energies in BEEF-vdW, by VASP. Each spread is one standard deviation over its ensemble of functionals, with the structures and densities held.", "The crystal was relaxed again in BEEF-vdW, from its ground state's magnetic order, and its volume grew by 9.2%."], "by_quantity": ["formation energy: BEEF-vdW, with its ensemble's spread"], "in_general": "The crystal, its elements and competing phases are relaxed in BEEF-vdW, which has an ensemble of variants (Wellendorff et al., 2012). All variants are GGAs with the same dispersion, so their spread misses shared errors. Of our 124 nonmagnetic compounds, 65% had a measured enthalpy within one spread. BEEF-vdW's formation enthalpies averaged 0.18 eV per atom too shallow for insulators, 0.12 for carbides, nitrides and borides, and about right for intermetallics. VASP gives the energies, their parts, forces and stresses, and ASE makes the ensemble's members from the parts. Our own scripts step the structures to their minima, take differences between phases, and work out the members' spread and shares."}, "notes": ["Energies in BEEF-vdW, by VASP. Each spread is one standard deviation over its ensemble of functionals, with the structures and densities held.", "It wasn't set against any competing phase.", "BEEF-vdW is run without the Hubbard U that the ground state had on Co, so a partly filled shell's gap may shrink or close.", "All the ensemble's functionals are GGAs, so its spread leaves out what a U or exact exchange would do to d or f electrons with moments. Our 124 test compounds had no moments."], "caution": "Some of these results are doubtful; see the notes after them.", "values": {"formation_energy_in_BEEF-vdW_in_eV_per_atom": "-0.362 (relaxed again to a volume 9% larger than its ground state's)", "spread_of_the_formation_energy_over_BEEF-vdW's_ensemble_in_eV_per_atom": "0.118 (relaxed again to a volume 9% larger than its ground state's)"}, "structure": {"cell": {"a": 3.745, "c": 6.101}, "sites": [["Co", "1a", 0, 0, 0], ["Br", "2d", "1/3", "2/3", 0.2356]], "relaxed_in": "r²SCAN+U+rVV10 (U = 2.3 eV on Co)", "starting_structure": "a calculated one from the Materials Project"}, "notes_on_the_results": {"notes": ["The crystal was relaxed again in BEEF-vdW, from its ground state's magnetic order, and its volume grew by 9.2%.", "Formation energy: −0.362 eV per atom, with a spread of 0.118, from ferromagnetic hcp Co (space group P6_3/mmc) and solid Br₂ (space group Cmce).", "In BEEF-vdW the crystal relaxed again to a volume 9% larger than its ground state's. So a difference from a value for the ground state's structure may be partly the structure's."], "on_the_method": {"uncertainty_of_the_calculation": {"formation energy": "0.12 eV per atom"}}}, "run_times": {"this_calculation": ["VASP, BEEF-vdW single point, 2 runs (6 atoms, spin-polarised): 23 s (36 k-points, light settings) and 1.9 min (256 k-points) on 16 vCPUs (AMD EPYC).", "The learned potential PET-OMat, finite-difference Hessian to precondition DFT's relaxation, 2 runs (6 atoms): 9 s each on 4 vCPUs (AMD EPYC).", "VASP, BEEF-vdW relaxation, 2 runs (6 atoms, spin-polarised): 3.8 min (144 k-points, 3 steps) and 5.5 min (72 k-points, 5 steps) on 16 vCPUs (AMD EPYC).", "VASP, BEEF-vdW single point with its error ensemble, 3 runs: from 30 s (4 atoms, 144 k-points) to 84 s (6 atoms, 144 k-points, spin-polarised) on 16 vCPUs (AMD EPYC), summing to 3.0 min.", "Together these used 3.9 vCPU-hours."]}}